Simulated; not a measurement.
{"material": "amorphous Ta₂O₅ on InP", "family": "amorphous insulators on silicon, germanium and other cubic channels", "design": {"channel": "InP", "host": "Ta", "guest": "Ta", "share": 0.1, "nitrogen": 0}, "what": "one periodic stack of amorphous Ta₂O₅ and InP(001), with two interfaces", "formula": "In48Ta38O107P40", "method": "A stack is periodic, with two abrupt interfaces on InP(001), and has no native oxide, interlayer, hydrogen or fixed charge. Both of the channel's faces end in In. The insulator has just enough extra anions to take the electrons of the faces' cut bonds. The insulator was melted and quenched between the faces by the learned potential PET-MAD, with every mass set to 25 u, under restraints that keep the channel whole, its back bonds free of anions, the anions apart and the film unpolarised. Then r²SCAN relaxed it for up to about eight steps at one k-point, with the channel's inner planes held, and lined up the two sides by the potentials at their atoms. The insulator's edges are medians over 6 cells of the glass alone, which PET-MAD quenched and r²SCAN relaxed. They are from PBE0 with 1/ε∞ of exact exchange, in one snapshot of PET-MAD's zero-point and 300 K vibrations. The channel's edges are HSE06's at r²SCAN's lattice, with the valence edge raised as spin–orbit coupling raises r²SCAN's. The code is our DFT code, but for the channel's lattice and spin–orbit shift and the glass's ε∞, which are VASP's.", "check_against_measurements": {"summary": "This method failed its check, against internal photoemission from one group on 12 channels and photoemission from seven groups on silicon. Between channels, a change in the insulator's conduction edge over the channel's valence edge was 0.68 eV off (root mean square), where 0.5 was allowed and predicting no change gives 0.70. A change of insulator was 0.69 eV off for electrons, against 0.64, and 0.87 for holes, against 0.92. Without silica, both were about twice as far off as predicting no change. Against internal photoemission, the conduction edges of insulators other than silica lay 0.5 eV too low on silicon, on average, and 0.5 eV too high on germanium. Barriers for holes were 0.7 eV too high on average, and Al₂O₃'s and HfO₂'s on silicon 0.9 to 2.3 eV too high. Nine of the alloy channels weren't compared, SiGe among them. The channel's gap, which the barrier for electrons subtracts, is unchecked, as are the density, the permittivity and the bonds.", "properties": {}}, "caveats": ["The potential feels no long-range field, and it sets where the ions near the interface end up, and so the interface's dipole. Melting eight pairs again in r²SCAN moved their mean barriers by up to 0.7 eV, and the standard errors leave that out.", "A stack has a gap if r²SCAN gives it over 0.3 eV at its one k-point. The others are averaged in, and the mean is unsound if they are the majority.", "By our own rule, a cell is partly crystallised if its cations' strongest Bragg peak is over half a perfect crystal's. Glassy ones have 0.15 to 0.4 of it, and some lie between.", "The hybrid's gaps of these glasses can miss those of real films by about 2 eV either way. Silica's is 9.9 eV against a measured 8.9 (Afanas'ev and Stesmans, 2000)."], "this_stack": {"electron_barrier_ev": 1.97, "hole_barrier_ev": 2.38, "r2scan_gap_at_one_k_point_ev": 1.749}, "mean_of_all_stacks": {"electron_barrier_ev": 1.889, "hole_barrier_ev": 2.46, "percent_with_a_gap": 100.0}, "partly_crystallised": false, "strongest_bragg_peak_of_the_cations": 0.239, "mean_atom_of_the_channel_faces": {"bonds_to_insulator_anions": 2.438, "bonds_to_insulator_cations": 0.125, "bonds_along_the_face": 0.0, "share_with_under_four_bonds": 0.0}, "largest_force_left_ev_angstrom": 0.443, "quench_ps": 13.8, "structure_from_learned_potential": {"lattice_angstrom": [[11.81, 0.0, 0.0], [0.0, 11.81, 0.0], [0.0, 0.0, 33.557]], "sites_fractional": [["In", 0.0255, 0.0091, 0.4468], ["In", 0.2372, 0.2257, 0.4357], ["In", 0.9957, 0.5006, 0.4365], ["In", 0.1926, 0.7528, 0.4475], ["In", 0.5273, 0.0288, 0.4331], ["In", 0.7629, 0.2535, 0.445], ["In", 0.5034, 0.5174, 0.4312], ["In", 0.7343, 0.7228, 0.4331], ["P", 0.1272, 0.3739, 0.3971], ["P", 0.3867, 0.1339, 0.3915], ["P", 0.1216, 0.8801, 0.3925], ["P", 0.3552, 0.638, 0.3999], ["P", 0.6318, 0.3741, 0.3985], ["P", 0.883, 0.1246, 0.4012], ["P", 0.6315, 0.8753, 0.3952], ["P", 0.8753, 0.6198, 0.3898], ["In", 0.9998, 0.2492, 0.3531], ["In", 0.2554, 0.0018, 0.3525], ["In", 0.0018, 0.7525, 0.3504], ["In", 0.2505, 0.5022, 0.3529], ["In", 0.5079, 0.2581, 0.3502], ["In", 0.758, 0.0048, 0.353], ["In", 0.494, 0.7506, 0.3533], ["In", 0.7477, 0.4958, 0.3498], ["P", 0.125, 0.125, 0.3079], ["P", 0.375, 0.375, 0.3079], ["P", 0.125, 0.625, 0.3079], ["P", 0.375, 0.875, 0.3079], ["P", 0.625, 0.125, 0.3079], ["P", 0.875, 0.375, 0.3079], ["P", 0.625, 0.625, 0.3079], ["P", 0.875, 0.875, 0.3079], ["In", 0.0, 0.0, 0.2639], ["In", 0.25, 0.25, 0.2639], ["In", 0.0, 0.5, 0.2639], ["In", 0.25, 0.75, 0.2639], ["In", 0.5, 0.0, 0.2639], ["In", 0.75, 0.25, 0.2639], ["In", 0.5, 0.5, 0.2639], ["In", 0.75, 0.75, 0.2639], ["P", 0.125, 0.375, 0.22], ["P", 0.375, 0.125, 0.22], ["P", 0.125, 0.875, 0.22], ["P", 0.375, 0.625, 0.22], ["P", 0.625, 0.375, 0.22], ["P", 0.875, 0.125, 0.22], ["P", 0.625, 0.875, 0.22], ["P", 0.875, 0.625, 0.22], ["In", 0.0, 0.25, 0.176], ["In", 0.25, 0.0, 0.176], ["In", 0.0, 0.75, 0.176], ["In", 0.25, 0.5, 0.176], ["In", 0.5, 0.25, 0.176], ["In", 0.75, 0.0, 0.176], ["In", 0.5, 0.75, 0.176], ["In", 0.75, 0.5, 0.176], ["P", 0.125, 0.125, 0.132], ["P", 0.375, 0.375, 0.132], ["P", 0.125, 0.625, 0.132], ["P", 0.375, 0.875, 0.132], ["P", 0.625, 0.125, 0.132], ["P", 0.875, 0.375, 0.132], ["P", 0.625, 0.625, 0.132], ["P", 0.875, 0.875, 0.132], ["In", 0.0027, 0.9978, 0.0863], ["In", 0.2515, 0.2451, 0.0886], ["In", 0.0063, 0.4899, 0.0887], ["In", 0.2581, 0.7413, 0.0878], ["In", 0.4973, 0.0022, 0.088], ["In", 0.7563, 0.2461, 0.0872], ["In", 0.4959, 0.5037, 0.0878], ["In", 0.7524, 0.7479, 0.0883], ["P", 0.121, 0.3576, 0.0452], ["P", 0.3671, 0.1173, 0.0412], ["P", 0.1334, 0.8655, 0.0447], ["P", 0.3624, 0.608, 0.0405], ["P", 0.6249, 0.3746, 0.0462], ["P", 0.886, 0.1301, 0.0415], ["P", 0.621, 0.8731, 0.0468], ["P", 0.8733, 0.6094, 0.047], ["In", 0.0282, 0.2342, 0.9892], ["In", 0.252, 0.9793, 0.9955], ["In", 0.0127, 0.7228, 0.0083], ["In", 0.2364, 0.4584, 0.9929], ["In", 0.4785, 0.2688, 0.0068], ["In", 0.7635, 0.9869, 0.0084], ["In", 0.4952, 0.743, 0.0056], ["In", 0.7291, 0.5137, 0.0024], ["O", 0.9986, 0.4579, 0.6202], ["Ta", 0.8087, 0.5199, 0.8163], ["Ta", 0.6942, 0.108, 0.7547], ["O", 0.9657, 0.5735, 0.7987], ["Ta", 0.0384, 0.5747, 0.5856], ["Ta", 0.6322, 0.6295, 0.9189], ["Ta", 0.388, 0.5195, 0.6985], ["O", 0.3002, 0.375, 0.707], ["O", 0.7728, 0.464, 0.5821], ["O", 0.0984, 0.2919, 0.6814], ["O", 0.1857, 0.5091, 0.9013], ["O", 0.0605, 0.2414, 0.7568], ["O", 0.4707, 0.4793, 0.4923], ["O", 0.2277, 0.113, 0.7057], ["O", 0.4176, 0.9507, 0.4718], ["O", 0.6456, 0.1169, 0.468], ["Ta", 0.5841, 0.6103, 0.5206], ["O", 0.1604, 0.9749, 0.8588], ["O", 0.1024, 0.1793, 0.8972], ["O", 0.3859, 0.9138, 0.8109], ["O", 0.2495, 0.7248, 0.9364], ["Ta", 0.5388, 0.4894, 0.7936], ["Ta", 0.3754, 0.8338, 0.9187], ["Ta", 0.1255, 0.675, 0.6855], ["O", 0.7812, 0.7792, 0.7066], ["O", 0.8811, 0.3832, 0.8001], ["Ta", 0.8277, 0.4181, 0.5258], ["Ta", 0.5078, 0.995, 0.8395], ["Ta", 0.4763, 0.3466, 0.918], ["O", 0.9698, 0.9487, 0.9087], ["O", 0.3855, 0.3845, 0.9705], ["O", 0.1085, 0.5769, 0.9746], ["O", 0.576, 0.0032, 0.7845], ["O", 0.7037, 0.1979, 0.5821], ["O", 0.9867, 0.0583, 0.5055], ["O", 0.8317, 0.6841, 0.4816], ["Ta", 0.2045, 0.2569, 0.7263], ["O", 0.3161, 0.2904, 0.4859], ["O", 0.5585, 0.0082, 0.5368], ["O", 0.3947, 0.867, 0.9766], ["O", 0.0272, 0.9613, 0.7147], ["O", 0.5295, 0.2392, 0.5289], ["Ta", 0.1232, 0.6467, 0.9224], ["O", 0.7965, 0.2004, 0.7255], ["O", 0.6353, 0.6294, 0.8634], ["O", 0.6012, 0.6393, 0.4618], ["O", 0.0869, 0.7062, 0.5493], ["O", 0.6216, 0.6408, 0.9802], ["O", 0.2909, 0.2456, 0.7746], ["Ta", 0.903, 0.271, 0.7619], ["O", 0.2008, 0.8255, 0.6895], ["O", 0.1844, 0.5134, 0.5736], ["O", 0.5938, 0.0561, 0.714], ["Ta", 0.7597, 0.6082, 0.606], ["Ta", 0.986, 0.3951, 0.6738], ["O", 0.6688, 0.4095, 0.8204], ["O", 0.1419, 0.7486, 0.8094], ["O", 0.3367, 0.9255, 0.5625], ["O", 0.3624, 0.5105, 0.6414], ["O", 0.8301, 0.5085, 0.8697], ["Ta", 0.6763, 0.2388, 0.838], ["Ta", 0.6544, 0.7076, 0.6799], ["O", 0.4025, 0.1302, 0.8379], ["Ta", 0.8619, 0.8516, 0.9378], ["O", 0.3561, 0.3866, 0.5673], ["Ta", 0.8509, 0.3865, 0.9124], ["O", 0.5018, 0.7315, 0.9225], ["O", 0.3316, 0.311, 0.8924], ["O", 0.5503, 0.2453, 0.951], ["O", 0.7541, 0.499, 0.9405], ["Ta", 0.9466, 0.9834, 0.5498], ["O", 0.8075, 0.702, 0.823], ["O", 0.8935, 0.3145, 0.9596], ["O", 0.6883, 0.4823, 0.5117], ["O", 0.811, 0.1768, 0.8008], ["O", 0.7858, 0.0328, 0.537], ["O", 0.4805, 0.5676, 0.5628], ["O", 0.4244, 0.4017, 0.8199], ["O", 0.3661, 0.9405, 0.7275], ["O", 0.6858, 0.5773, 0.7803], ["O", 0.2991, 0.7028, 0.584], ["O", 0.0025, 0.7453, 0.9464], ["O", 0.156, 0.3266, 0.9539], ["O", 0.1002, 0.0766, 0.9693], ["O", 0.2736, 0.6183, 0.7105], ["O", 0.8876, 0.406, 0.4717], ["Ta", 0.8519, 0.2223, 0.5983], ["O", 0.9005, 0.8328, 0.5402], ["Ta", 0.5198, 0.9213, 0.7346], ["O", 0.6619, 0.7394, 0.6266], ["O", 0.2452, 0.9562, 0.9317], ["O", 0.7602, 0.9685, 0.9468], ["Ta", 0.1542, 0.3457, 0.8973], ["O", 0.0002, 0.7383, 0.7096], ["O", 0.928, 0.0831, 0.5969], ["O", 0.6089, 0.2208, 0.7851], ["O", 0.0007, 0.3913, 0.8933], ["O", 0.9033, 0.6649, 0.6041], ["O", 0.0981, 0.9257, 0.5664], ["O", 0.1112, 0.6653, 0.6308], ["Ta", 0.9873, 0.7123, 0.8208], ["O", 0.0698, 0.5229, 0.6926], ["Ta", 0.4479, 0.905, 0.5226], ["O", 0.8766, 0.8475, 0.9946], ["O", 0.4526, 0.9517, 0.8918], ["Ta", 0.1078, 0.0302, 0.9121], ["O", 0.0289, 0.6895, 0.8746], ["O", 0.6919, 0.6628, 0.5555], ["O", 0.4939, 0.6328, 0.808], ["O", 0.5103, 0.7617, 0.5201], ["O", 0.757, 0.2661, 0.5074], ["O", 0.0771, 0.6265, 0.4693], ["O", 0.9026, 0.3878, 0.722], ["O", 0.763, 0.7373, 0.9199], ["Ta", 0.9673, 0.7204, 0.5049], ["O", 0.3009, 0.7919, 0.8691], ["O", 0.5181, 0.6136, 0.6895], ["O", 0.1774, 0.0795, 0.4536], ["O", 0.7982, 0.9797, 0.7489], ["O", 0.4812, 0.4629, 0.7432], ["O", 0.0287, 0.839, 0.475], ["O", 0.7837, 0.2768, 0.8807], ["Ta", 0.6673, 0.1317, 0.5275], ["Ta", 0.3351, 0.2713, 0.8287], ["Ta", 0.3376, 0.5448, 0.5882], ["Ta", 0.9041, 0.8663, 0.7318], ["O", 0.5902, 0.7945, 0.7649], ["O", 0.9168, 0.3073, 0.5584], ["O", 0.9454, 0.8325, 0.7836], ["O", 0.2614, 0.8001, 0.5032], ["O", 0.5525, 0.292, 0.8719], ["O", 0.5372, 0.4927, 0.9182], ["O", 0.7402, 0.571, 0.6613], ["O", 0.633, 0.0924, 0.8539], ["O", 0.9459, 0.5434, 0.5362], ["O", 0.1832, 0.9434, 0.7746], ["O", 0.6033, 0.8549, 0.843], ["O", 0.873, 0.2914, 0.6472], ["Ta", 0.1961, 0.9564, 0.7207], ["Ta", 0.6376, 0.7271, 0.8135], ["Ta", 0.2364, 0.8735, 0.8259], ["O", 0.1849, 0.3101, 0.8405], ["Ta", 0.4217, 0.3467, 0.5195], ["Ta", 0.2132, 0.8172, 0.5555], ["O", 0.5577, 0.8393, 0.6892]]}, "structure_after_r2scan": {"lattice_angstrom": [[11.81, 0.0, 0.0], [0.0, 11.81, 0.0], [0.0, 0.0, 33.557]], "sites_fractional": [["In", 0.0268, 0.0114, 0.4424], ["In", 0.2461, 0.2365, 0.434], ["In", 0.9997, 0.5103, 0.4375], ["In", 0.1951, 0.7546, 0.4473], ["In", 0.5364, 0.0416, 0.4362], ["In", 0.7651, 0.2666, 0.4475], ["In", 0.5059, 0.5215, 0.4316], ["In", 0.7344, 0.7303, 0.4343], ["P", 0.1273, 0.3822, 0.3973], ["P", 0.3984, 0.1404, 0.3922], ["P", 0.1199, 0.8699, 0.3908], ["P", 0.3567, 0.6401, 0.4003], ["P", 0.6343, 0.3791, 0.3991], ["P", 0.8777, 0.1309, 0.402], ["P", 0.6294, 0.8817, 0.397], ["P", 0.8724, 0.623, 0.3914], ["In", 0.0014, 0.2498, 0.3539], ["In", 0.2526, 0.0086, 0.3583], ["In", 0.9983, 0.7474, 0.3495], ["In", 0.2534, 0.5057, 0.3526], ["In", 0.5144, 0.2633, 0.3496], ["In", 0.7572, 0.0061, 0.3533], ["In", 0.495, 0.7531, 0.3536], ["In", 0.7497, 0.4978, 0.35], ["P", 0.125, 0.125, 0.3079], ["P", 0.375, 0.375, 0.3079], ["P", 0.125, 0.625, 0.3079], ["P", 0.375, 0.875, 0.3079], ["P", 0.625, 0.125, 0.3079], ["P", 0.875, 0.375, 0.3079], ["P", 0.625, 0.625, 0.3079], ["P", 0.875, 0.875, 0.3079], ["In", 0.0, 0.0, 0.2639], ["In", 0.25, 0.25, 0.2639], ["In", 0.0, 0.5, 0.2639], ["In", 0.25, 0.75, 0.2639], ["In", 0.5, 0.0, 0.2639], ["In", 0.75, 0.25, 0.2639], ["In", 0.5, 0.5, 0.2639], ["In", 0.75, 0.75, 0.2639], ["P", 0.125, 0.375, 0.22], ["P", 0.375, 0.125, 0.22], ["P", 0.125, 0.875, 0.22], ["P", 0.375, 0.625, 0.22], ["P", 0.625, 0.375, 0.22], ["P", 0.875, 0.125, 0.22], ["P", 0.625, 0.875, 0.22], ["P", 0.875, 0.625, 0.22], ["In", 0.0, 0.25, 0.176], ["In", 0.25, 0.0, 0.176], ["In", 0.0, 0.75, 0.176], ["In", 0.25, 0.5, 0.176], ["In", 0.5, 0.25, 0.176], ["In", 0.75, 0.0, 0.176], ["In", 0.5, 0.75, 0.176], ["In", 0.75, 0.5, 0.176], ["P", 0.125, 0.125, 0.132], ["P", 0.375, 0.375, 0.132], ["P", 0.125, 0.625, 0.132], ["P", 0.375, 0.875, 0.132], ["P", 0.625, 0.125, 0.132], ["P", 0.875, 0.375, 0.132], ["P", 0.625, 0.625, 0.132], ["P", 0.875, 0.875, 0.132], ["In", 0.001, 0.0001, 0.0863], ["In", 0.2511, 0.2459, 0.0881], ["In", 0.0037, 0.4924, 0.0887], ["In", 0.2559, 0.7431, 0.0877], ["In", 0.4952, 0.0041, 0.0883], ["In", 0.755, 0.2478, 0.0874], ["In", 0.4937, 0.5048, 0.0877], ["In", 0.7505, 0.7497, 0.0888], ["P", 0.1181, 0.3591, 0.0453], ["P", 0.3664, 0.1182, 0.0395], ["P", 0.1314, 0.8686, 0.0443], ["P", 0.3578, 0.6077, 0.0402], ["P", 0.623, 0.3764, 0.0455], ["P", 0.885, 0.1339, 0.041], ["P", 0.6172, 0.8733, 0.047], ["P", 0.8696, 0.6121, 0.0466], ["In", 0.0243, 0.2397, 0.9888], ["In", 0.2492, 0.9805, 0.9944], ["In", 0.0067, 0.729, 0.0082], ["In", 0.2276, 0.4627, 0.9922], ["In", 0.4783, 0.2711, 0.0054], ["In", 0.7583, 0.9908, 0.0099], ["In", 0.4892, 0.7452, 0.0063], ["In", 0.7224, 0.5204, 0.0024], ["O", 0.9897, 0.4867, 0.6245], ["Ta", 0.7948, 0.5466, 0.8237], ["Ta", 0.6849, 0.13, 0.7557], ["O", 0.9519, 0.5913, 0.8021], ["Ta", 0.0362, 0.5989, 0.5889], ["Ta", 0.6293, 0.6359, 0.9177], ["Ta", 0.385, 0.541, 0.7004], ["O", 0.2936, 0.4035, 0.7119], ["O", 0.7728, 0.4864, 0.5838], ["O", 0.0995, 0.3201, 0.6848], ["O", 0.1504, 0.5127, 0.8977], ["O", 0.0534, 0.2718, 0.7615], ["O", 0.4729, 0.4799, 0.4921], ["O", 0.2193, 0.1408, 0.7098], ["O", 0.4288, 0.985, 0.4803], ["O", 0.652, 0.1313, 0.4717], ["Ta", 0.5828, 0.6227, 0.521], ["O", 0.1535, 0.9694, 0.8584], ["O", 0.1094, 0.1769, 0.8947], ["O", 0.3849, 0.9179, 0.8083], ["O", 0.2479, 0.719, 0.9331], ["Ta", 0.5308, 0.5117, 0.7966], ["Ta", 0.3694, 0.8343, 0.9168], ["Ta", 0.1222, 0.6995, 0.6885], ["O", 0.7787, 0.8054, 0.7072], ["O", 0.8604, 0.4083, 0.8022], ["Ta", 0.8318, 0.4383, 0.5278], ["Ta", 0.4962, 0.0077, 0.8399], ["Ta", 0.4655, 0.3566, 0.9187], ["O", 0.9613, 0.9581, 0.9091], ["O", 0.3806, 0.3902, 0.9704], ["O", 0.1023, 0.5837, 0.9739], ["O", 0.5728, 0.0198, 0.7856], ["O", 0.7171, 0.2095, 0.5853], ["O", 0.0187, 0.0731, 0.5017], ["O", 0.8323, 0.7064, 0.4838], ["Ta", 0.2009, 0.2831, 0.7327], ["O", 0.3205, 0.2834, 0.4871], ["O", 0.5844, 0.0179, 0.5443], ["O", 0.3904, 0.8638, 0.9748], ["O", 0.0202, 0.987, 0.7159], ["O", 0.5347, 0.2498, 0.5329], ["Ta", 0.1122, 0.6536, 0.9216], ["O", 0.7856, 0.229, 0.7292], ["O", 0.6515, 0.6264, 0.8611], ["O", 0.5991, 0.647, 0.4617], ["O", 0.0901, 0.7233, 0.5513], ["O", 0.6118, 0.6441, 0.9785], ["O", 0.2946, 0.2664, 0.7776], ["Ta", 0.8938, 0.2997, 0.765], ["O", 0.1934, 0.8524, 0.6897], ["O", 0.1786, 0.5267, 0.5795], ["O", 0.5845, 0.08, 0.7152], ["Ta", 0.7564, 0.6307, 0.6073], ["Ta", 0.9843, 0.418, 0.6771], ["O", 0.6544, 0.4275, 0.8251], ["O", 0.1383, 0.7562, 0.8049], ["O", 0.3503, 0.9309, 0.5651], ["O", 0.3675, 0.5221, 0.6431], ["O", 0.8453, 0.5205, 0.8749], ["Ta", 0.6597, 0.2544, 0.8379], ["Ta", 0.6504, 0.7304, 0.6816], ["O", 0.3878, 0.1334, 0.837], ["Ta", 0.8543, 0.8612, 0.9381], ["O", 0.3496, 0.3987, 0.5661], ["Ta", 0.8397, 0.3915, 0.9139], ["O", 0.4997, 0.7349, 0.9177], ["O", 0.3182, 0.3225, 0.8949], ["O", 0.5473, 0.254, 0.9482], ["O", 0.7448, 0.5086, 0.9408], ["Ta", 0.9687, 0.0066, 0.5469], ["O", 0.8028, 0.7252, 0.8244], ["O", 0.8869, 0.3284, 0.962], ["O", 0.6925, 0.5016, 0.5126], ["O", 0.7934, 0.1997, 0.8043], ["O", 0.8111, 0.0648, 0.5342], ["O", 0.4759, 0.5783, 0.5613], ["O", 0.4079, 0.4329, 0.8203], ["O", 0.3599, 0.9656, 0.7266], ["O", 0.6797, 0.5943, 0.7822], ["O", 0.3013, 0.7098, 0.5847], ["O", 0.9935, 0.7509, 0.9463], ["O", 0.1451, 0.3353, 0.9522], ["O", 0.1001, 0.0819, 0.9681], ["O", 0.2732, 0.6445, 0.7109], ["O", 0.8918, 0.4218, 0.4743], ["Ta", 0.8667, 0.2364, 0.5998], ["O", 0.9129, 0.859, 0.5394], ["Ta", 0.5124, 0.9436, 0.7353], ["O", 0.6557, 0.7605, 0.6281], ["O", 0.2379, 0.9508, 0.9311], ["O", 0.7518, 0.9757, 0.9481], ["Ta", 0.1381, 0.3467, 0.8949], ["O", 0.9984, 0.7623, 0.7139], ["O", 0.9518, 0.1033, 0.5948], ["O", 0.5909, 0.2409, 0.7857], ["O", 0.9806, 0.3593, 0.889], ["O", 0.8975, 0.6918, 0.6032], ["O", 0.1151, 0.9433, 0.5647], ["O", 0.1041, 0.6902, 0.6338], ["Ta", 0.9829, 0.7325, 0.8203], ["O", 0.0664, 0.548, 0.6959], ["Ta", 0.4679, 0.9234, 0.5279], ["O", 0.873, 0.8555, 0.9947], ["O", 0.4414, 0.9584, 0.8912], ["Ta", 0.1042, 0.0305, 0.9115], ["O", 0.0271, 0.716, 0.8737], ["O", 0.6851, 0.6804, 0.5571], ["O", 0.4892, 0.6582, 0.8112], ["O", 0.5183, 0.7781, 0.518], ["O", 0.7591, 0.2876, 0.5098], ["O", 0.0776, 0.6358, 0.4714], ["O", 0.8967, 0.4119, 0.7245], ["O", 0.7547, 0.7465, 0.9204], ["Ta", 0.9708, 0.7362, 0.5061], ["O", 0.3002, 0.7933, 0.8663], ["O", 0.5159, 0.6369, 0.6912], ["O", 0.1754, 0.0833, 0.4248], ["O", 0.7918, 0.0059, 0.7495], ["O", 0.4801, 0.4881, 0.7451], ["O", 0.0351, 0.8485, 0.474], ["O", 0.7464, 0.294, 0.8863], ["Ta", 0.6783, 0.149, 0.5308], ["Ta", 0.3437, 0.2887, 0.8335], ["Ta", 0.3361, 0.5516, 0.5896], ["Ta", 0.8997, 0.8915, 0.7335], ["O", 0.5905, 0.8131, 0.7641], ["O", 0.9229, 0.3301, 0.5607], ["O", 0.9394, 0.8589, 0.7857], ["O", 0.2643, 0.8059, 0.5028], ["O", 0.511, 0.2985, 0.8658], ["O", 0.5314, 0.4992, 0.9149], ["O", 0.7394, 0.5961, 0.6631], ["O", 0.6181, 0.1083, 0.8549], ["O", 0.9477, 0.5641, 0.5381], ["O", 0.1798, 0.9601, 0.775], ["O", 0.5986, 0.8692, 0.8446], ["O", 0.8849, 0.303, 0.6491], ["Ta", 0.19, 0.9823, 0.7216], ["Ta", 0.6315, 0.7474, 0.8129], ["Ta", 0.2337, 0.8769, 0.8239], ["O", 0.1877, 0.3227, 0.8402], ["Ta", 0.4224, 0.3503, 0.5202], ["Ta", 0.2236, 0.8277, 0.5549], ["O", 0.5531, 0.8644, 0.69]]}, "definitions": "The barrier for holes is the channel's valence edge less the insulator's, and that for electrons is the insulator's conduction edge less the channel's. By our own rule, the glass's valence edge passes over one filled level for every 20 anions, which in oxides usually puts it 0.2 to 0.7 eV under the highest, and with nitrogen can put it further. Its conduction edge passes over up to as many empty levels that are spread over fewer than ten atoms.", "run_times": ["r²SCAN and HSE06 on the channel's crystal in our DFT code (8 atoms): 28 s on 16 vCPUs (AMD EPYC).", "melt, quench and vibrations of the glass with PET-MAD, 6 runs (98 atoms): 900 to 1,981 s each on 4 vCPUs (AMD EPYC, Intel Xeon).", "r²SCAN relaxation of the glass in our DFT code, 6 runs (98 atoms): 135 to 507 s each on 16 vCPUs (AMD EPYC, Intel Xeon).", "levels of the glass in our DFT code, once with HSE06 and twice with dielectric-dependent PBE0, 6 runs (98 atoms): 205 to 414 s each on 16 vCPUs (AMD EPYC).", "melt and quench of the insulator on the channel with PET-MAD, 10 runs (233 atoms): 892 to 2,651 s each on 16 vCPUs (AMD EPYC, Intel Xeon).", "r²SCAN relaxation of the stack in our DFT code, 10 runs (233 atoms): 179 to 417 s each on 16 vCPUs (AMD EPYC, Intel Xeon)."]}